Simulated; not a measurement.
{"formula": "NaMoO(P2O7)", "space_group": "P2_12_12_1", "property": "Bader charges", "method": {"name": "r²SCAN+U (U = 2.7 eV on Mo), with Bader's analysis of the density", "program": "our DFT code", "known_error": "In our tests on over 100 crystals, our DFT code's and VASP's mean charges of an element differed by 0.01 e in the median, and by about 0.3 e at most, in perchlorates, where our DFT code's match a calculation with all the electrons."}, "notes": ["Sites are numbered by element in the order of the structure's list, and are given only where an element's atoms differ by 0.05 e or more.", "A Bader charge is not an oxidation state: in a salt it's usually smaller, and in an alloy it also counts how the atoms share the space.", "Our own script averages the atoms' charges, and gives any maximum of the density on a bond between two like atoms of a non-metal or metalloid to those atoms.", "The remaining notes are on the crystal's structure and ground state.", "The gap in r²SCAN+U may be too narrow, but a U on Mo or W can also open a gap in a crystal that is really a metal.", "r²SCAN+U can choose the wrong magnetic order, or give one to a crystal that really has none.", "A U can give moments to a compound with one d electron that really has none, as it does the metal SrVO₃, and VO₂, whose ions really pair."], "caution": "The crystal's structure or ground state is in some doubt; see the notes after the results.", "structure": {"cell": {"a": 5.195, "b": 10.506, "c": 11.381}, "sites": [["Na", "4a", 0.2111, 0.1852, 0.3795], ["Mo", "4a", 0.2726, 0.4148, 0.1419], ["P", "4a", 0.2599, 0.1366, 0.681], ["P", "4a", 0.2956, 0.0904, 0.0412], ["O", "4a", -0.0976, 0.5469, 0.5493], ["O", "4a", 0.0137, 0.6659, 0.7742], ["O", "4a", -0.0612, 0.9574, 0.5034], ["O", "4a", 0.0435, 0.8407, 0.2786], ["O", "4a", 0.1756, 0.7969, 0.07], ["O", "4a", 0.2134, 0.7709, 0.5694], ["O", "4a", 0.2646, 0.9828, 0.6618], ["O", "4a", 0.2454, 0.5581, 0.2044]], "relaxed_in": "r²SCAN+U (U = 2.7 eV on Mo)", "starting_structure": "a calculated one from the Materials Project"}, "values": {"mean_charges_e": {"Na": 0.92, "Mo": 2.71, "P": 3.89, "O": -1.42}, "charges_of_unlike_sites_e": {"O1": -1.49, "O2": -1.48, "O3": -1.47, "O4": -1.49, "O5": -1.56, "O6": -1.51, "O7": -1.6, "O8": -0.8}, "mean_basin_volumes_Å3": {"Na": 9.5, "Mo": 9.7, "P": 2.8, "O": 16.1}}, "ground_state": {"method": "r²SCAN+U", "program": "our DFT code", "energy_above_hull_meV_per_atom": 4, "magnetic_order": "antiferromagnetic"}, "notes_on_the_results": {"notes": ["The remaining notes are on the crystal's structure and ground state.", "The crystal's relaxation moved far from the starting structure."]}, "run_times": {"this_property": ["Our DFT code, r²SCAN+U single point with Bader charges (96 atoms, 36 k-points, spin-polarised): 12 min on 16 vCPUs (AMD EPYC)."]}}